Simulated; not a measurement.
{"formula": "Cu2AgAu2Ga2", "space_group": "C2/m", "property": "plasma frequency and Fermi velocity", "method": {"name": "r²SCAN", "program": "The DFT code and BoltzTraP2 26.3.1", "known_error": "In our tests on 28 metals, its plasma frequencies missed the measured ones by 13% in the median and were mostly too high, most of all in the magnets Fe and FeSn, at 1.7 and 2.6 times the measured."}, "notes": ["BoltzTraP2 interpolated the bands from 4163 irreducible k-points. The sums over the Fermi surface are at 300 K, without spin–orbit coupling. The plasma frequency is Drude's, unscreened. All electrons are taken to have one mean free path λ, which isn't calculated. Correlations that make electrons heavier are left out."], "values": {"plasma_frequency_eV": 6.77, "rms_fermi_velocity_1e5_m_per_s": 10.2, "resistivity_times_mean_free_path_1e-16_ohm_m2": 11.4, "lowest_plasma_frequency_eV": 6.12, "highest_plasma_frequency_eV": 7.45, "resistivity_times_mean_free_path_along_best_axis_1e-16_ohm_m2": 9.72, "resistivity_times_mean_free_path_along_worst_axis_1e-16_ohm_m2": 13.8}, "structure": {"cell": {"a": 8.948, "b": 3.382, "c": 7.051, "beta": 94.17}, "sites": [["Cu", "4i", 0.1407, 0, 0.4509], ["Ag", "2a", 0, 0, 0], ["Au", "4i", 0.2734, 0, 0.8186], ["Ga", "4i", 0.4432, 0, 0.3066]], "relaxed_in": "r²SCAN", "starting_structure": "a calculated one from the Alexandria database"}, "ground_state": {"method": "r²SCAN", "program": "dft", "energy_above_hull_meV_per_atom": 73, "magnetic_order": "none"}, "notes_on_the_results": {"notes": ["The plasma frequency is 7.45 eV at 11° from [101], 6.66 along b and 6.12 at 24° from [10−1], with a root mean square of 6.77. On their own k-mesh, these sums have 0.26 states per eV and atom at the Fermi level.", "The resistivity times λ is 9.72 × 10⁻¹⁶ Ω m² at 10° from [101], 11.3 along b and 13.8 at 23° from [10−1], with a harmonic mean of 11.4."]}, "run_times": {"this_property": ["r²SCAN single point with band energies, 11 runs (7 atoms, 432 k-points): from 9 s (bands at 718 k-points) to 20 s (bands at 1,041 k-points) on 16 vCPUs, summing to 2.6 min.", "BoltzTraP2, band interpolation and Boltzmann transport, 3 runs (7 atoms, 4 bands): from 9 s (216 irreducible k-points) to 13 s (1,436 irreducible k-points) on 4 vCPUs (AMD EPYC), summing to 34 s.", "BoltzTraP2, band interpolation and Boltzmann transport (7 atoms, 4 bands, 4,163 irreducible k-points): 47 s on 32 vCPUs (AMD EPYC).", "Together these used 69 vCPU-minutes."]}}